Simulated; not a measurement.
{"formula": "TlCu2SnF8", "space_group": "P-1", "property": "Bader charges", "method": {"name": "r²SCAN+U (U = 3 eV on Cu), with Bader's analysis of the density", "program": "our DFT code", "known_error": "In our tests on over 100 crystals, our DFT code's and VASP's mean charges of an element differed by 0.01 e in the median, and by about 0.3 e at most, in perchlorates, where our DFT code's match a calculation with all the electrons."}, "notes": ["Sites are numbered by element in the order of the structure's list, and are given only where an element's atoms differ by 0.05 e or more.", "A Bader charge is not an oxidation state: in a salt it's usually smaller, and in an alloy it also counts how the atoms share the space.", "Our own script averages the atoms' charges, and gives any maximum of the density on a bond between two like atoms of a non-metal or metalloid to those atoms.", "Electrons between the atoms, as in an electride, count as an atom's unless the density has a maximum there.", "The values leave out spin–orbit coupling.", "The remaining notes are on the crystal's structure and ground state.", "r²SCAN+U can choose the wrong magnetic order, or give one to a crystal that really has none.", "With a U, an order of the d orbitals can distort a crystal far more than it really does."], "caution": "The crystal's structure or ground state is in some doubt; see the notes after the results.", "values": {"mean_charges_e": {"Tl": 0.89, "Cu": 1.13, "Sn": 2.83, "F": -0.75}, "charges_of_unlike_sites_e": {"Cu1": 1.22, "Cu2": 1.04}, "mean_basin_volumes_Å3": {"Tl": 27.7, "Cu": 11.8, "Sn": 9.4, "F": 15.1}}, "structure": {"cell": {"a": 5.293, "b": 7.699, "c": 10.27, "alpha": 74.65, "beta": 87.09, "gamma": 71.77}, "sites": [["Tl", "2i", 0.1363, 0.39, 0.8417], ["Cu", "2i", 0.1235, 0.2904, 0.509], ["Cu", "2i", 0.3897, 0.7192, 0.9797], ["Sn", "2i", 0.2389, 0.9976, 0.2554], ["F", "2i", 0.0219, 0.7736, 0.8573], ["F", "2i", 0.051, 0.0624, 0.6292], ["F", "2i", 0.0888, 0.5398, 0.3846], ["F", "2i", 0.1826, 0.8537, 0.1309], ["F", "2i", 0.2857, 0.1551, 0.3717], ["F", "2i", 0.3333, 0.4833, 0.0938], ["F", "2i", 0.4709, 0.9464, 0.8636], ["F", "2i", 0.4933, 0.2242, 0.6333]], "relaxed_in": "r²SCAN+U (U = 3 eV on Cu)", "starting_structure": "a calculated one from the Alexandria database"}, "ground_state": {"method": "r²SCAN+U", "program": "our DFT code", "energy_above_hull_meV_per_atom": 79, "magnetic_order": "ferromagnetic", "kind_of_order_is_decided_in_this_method": false}, "notes_on_the_results": {"notes": ["The basins leave out 5% of the cell, where the density is under 0.001 electrons per bohr³.", "The remaining notes are on the crystal's structure and ground state.", "The crystal's relaxation began in space group P-1 with 12 atoms in the primitive cell, and didn't keep that symmetry.", "The lowest calculated mixture of competing phases rests on the fitted energy of Cu, with which that metal's compounds are usually off by 0.1 eV for each of its atoms, and seldom by over 0.3. Alloys and other metal-rich compounds of Cu are left out in r²SCAN+U, and one of them might lower the mixture.", "The magnetic order is undecided, since an order that lay near or below parallel spins in rougher runs has no final run on this structure.", "The ground state's Fermi level lies about 0.3 eV above a gap of about 1.3 eV, with 2 electrons between them for every 24 atoms, and about 0.3 eV below a gap of about 1.2 eV, with 2 holes between them for every 24 atoms.", "The crystal comes out as a metal with its U, which suits insulators: a U favours moments, and an order of charges or orbitals that would open a gap can be missed."]}, "run_times": {"this_property": ["Our DFT code, r²SCAN+U single point with Bader charges (48 atoms, 144 k-points, spin-polarised): 6.7 min on 32 vCPUs (Intel Xeon)."]}}